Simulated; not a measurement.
{"formula": "NaPbB5O9", "space_group": "P2_1/c", "property": "elastic stiffness", "method": {"name": "r²SCAN, from the stresses under strains of about 1% with the atoms relaxed, at 0 K", "program": "dft", "known_error": "In our tests of r²SCAN on semiconductors and insulators without moments, the bulk modulus was typically 6% from the measured one (167 crystals), and the shear modulus 4%, mostly too high (57)."}, "notes": ["The constants are the independent ones, in Voigt's notation, with x along a and y in the plane of a and b.", "The first three moduli are a polycrystal's, as Hill's means of Reuss's and Voigt's bounds, and they give the sound speeds and the Debye temperature. The hydrostatic bulk modulus is a single crystal's, in the limit of zero pressure. The minimum conductivity is Cahill's estimate of what vibrations alone would carry in the same solid fully disordered, at high temperature, and isn't the crystal's.", "An elastically stable crystal can still have unstable vibrations.", "The values leave out spin–orbit coupling.", "The remaining notes are on the crystal's structure and ground state.", "The gap in r²SCAN is typically 20 to 30% too narrow, by our tests.", "With spin–orbit coupling a gap in r²SCAN is usually too narrow, so it needn't be nearer the real one than the gap without."], "caution": "Some of these results are doubtful; see the notes after them.", "structure": {"cell": {"a": 6.525, "b": 13.067, "c": 8.594, "beta": 104.74}, "sites": [["Na", "4e", 0.0351, 0.0886, 0.3704], ["Pb", "4e", 0.4107, 0.7112, 0.4442], ["B", "4e", 0.0449, 0.1516, 0.8535], ["B", "4e", 0.0806, 0.2455, 0.1178], ["B", "4e", 0.2934, 0.5516, 0.7538], ["B", "4e", 0.3349, 0.1129, 0.7257], ["B", "4e", 0.4105, 0.562, 0.1314], ["O", "4e", 0.0044, 0.6733, 0.4933], ["O", "4e", 0.0107, 0.7436, 0.7556], ["O", "4e", 0.0828, 0.5636, 0.7211], ["O", "4e", 0.2463, 0.1934, 0.6024], ["O", "4e", 0.267, 0.1287, 0.8706], ["O", "4e", 0.2722, 0.0139, 0.6492], ["O", "4e", 0.3334, 0.6526, 0.0731], ["O", "4e", 0.3715, 0.0426, 0.3181], ["O", "4e", 0.4309, 0.6264, 0.7312]], "relaxed_in": "r²SCAN", "starting_structure": "a measured one from the Crystallography Open Database"}, "values": {"bulk_modulus_GPa": 35.9, "shear_modulus_GPa": 26.5, "young_modulus_GPa": 63.9, "poisson_ratio": 0.2, "elastically_stable": true, "elastic_constants_GPa": {"C11": 183, "C12": 18.1, "C13": 14.7, "C22": 41.7, "C23": 18.6, "C33": 48.2, "C44": 18.5, "C55": 30.8, "C66": 33.5, "C15": 15.7, "C25": 0.0, "C35": -10.4, "C46": 3.6}, "density_g_per_cm3": 4.01, "hydrostatic_bulk_modulus_GPa": 30.0, "bulk_modulus_bounds_GPa": [30.0, 41.8], "shear_modulus_bounds_GPa": [21.8, 31.3], "universal_anisotropy_index": 2.6, "bulk_over_shear_modulus": 1.35, "young_moduli_along_x_y_z_GPa": [163, 33.4, 35.5], "linear_compressibilities_along_x_y_z_per_TPa": [2.35, 16.5, 14.5], "longitudinal_sound_speed_km_per_s": 4.21, "transverse_sound_speed_km_per_s": 2.57, "mean_sound_speed_km_per_s": 2.84, "debye_temperature_K": 379, "minimum_lattice_thermal_conductivity_W_per_m_K": 1.0}, "ground_state": {"method": "r²SCAN", "program": "dft", "energy_above_hull_meV_per_atom": 0, "magnetic_order": "none"}, "notes_on_the_results": {"notes": ["The crystal is so anisotropic that its polycrystal's moduli are only a rough guide.", "The remaining notes are on the crystal's structure and ground state.", "The ground state's band edges weren't searched for again with spin–orbit coupling, so its gap with that may be too wide."]}, "run_times": {"this_property": ["r²SCAN relaxation in a fixed cell for the elastic constants, 9 runs (64 atoms, 36 k-points): from 26 s (6 steps) to 2.4 min (7 steps) on 16 vCPUs, summing to 12 min."]}}